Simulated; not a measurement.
{"fragment": "SiH3N(C(CH3)(NCH3))(CH3)", "formula": "SiC4H12N2", "face": "δ-Ni₂Si(100)", "about": "Part of a network of reactions for the thermal atomic layer deposition of Ni2Si on itself. The slab was cut from the crystal at rev-vdW-DF2's lattice (a = 5.016, b = 3.715, c = 7.040 Å), and is 6.9 Å thick, with its lowest 44% of atoms held and Ni outermost. In rev-vdW-DF2 it had the lowest surface energy, by only 1 to 3%, of 57 endings of 9 low-index faces that aren't polar, each in its smallest cell, at chemical potentials midway between those of the film's equilibria with its two neighbouring solids. In rev-vdW-DF2's tests of this slab with Cl, CO and an adatom, a finer k-mesh than the energies' moved an energy of adsorption by up to 0.007 eV (0.5%), a wider cell (where the site was the same) by 0.009 eV (0.7%), and more held layers by 0.07 eV (5.0%), where the percentages are of those energies' mean size. The film is taken to be this form of the crystal, though it may grow in another, or be amorphous.", "method": "Plane-wave PAW DFT. rev-vdW-DF2 made the structures and vibrations, from starts that learned potentials proposed, and r²SCAN+rVV10, optB88-vdW and RPBE are single points on those structures. optB88-vdW is close kin to rev-vdW-DF2, so their agreement shows little, and RPBE has no dispersion, so it binds large fragments too weakly. A star marks what is adsorbed. Each fragment is alone in its cell on a clean face, where a film that grows is crowded and rough. Energies are electronic, with no zero-point energy unless they say so. The slab is Ni48Si24, with its lowest 32 atoms held, in a cell of 1.05 nm² by 25 Å, with a dipole correction. Its k-mesh is 2×2 shifted for structures and 3×3 for energies, which are extrapolated from a Gaussian smearing of 0.2 eV. Each energy had a search for lower electronic states. rev-vdW-DF2's also tested for a magnet, and the other methods have spin only where it found one. Free molecules and solids were relaxed in rev-vdW-DF2 too, in cells and meshes of their own, and each method has one cutoff for them and the slab. Atoms count as bonded within 1.22 times the sum of their covalent radii plus 0.1 Å, and hollows of different stacking aren't told apart. Wavenumbers are with the slab held still, so by the reduced mass the stretch of a bond to one of its atoms is too low, by up to about half where that atom is much the lighter.", "search": "The learned potential PET-MAD relaxed 112 starts, which were made by bringing the free molecule down onto the face, and as that could put its centre on the slab, 72 more that were docked. It then tried 96 changes to the lowest. Another learned potential relaxed 144 more starts. DFT relaxed 5 of the proposed structures.", "known_errors": ["Against 9 binding energies of H, O and small molecules on Ru, Rh and Ir, derived from measurements, the mean absolute error was 0.33 eV (29% of the mean size) in rev-vdW-DF2, 0.49 (43%) in r²SCAN+rVV10, 0.33 (29%) in optB88-vdW and 0.29 (25%) in RPBE. In rev-vdW-DF2, all of them were too strong. RPBE's error is mostly that of NH₃ and two alkanes, which it binds too weakly or not at all. In rev-vdW-DF2, 7 differences between them of over 0.2 eV (0.61 on average) were 25% off, and 100% had the right sign. So rev-vdW-DF2 missed our pass mark (0.2 eV and 25%, with differences under 50% off and 85% right in sign). Trends between faces are barely tested. No measured case had a halogen, a precursor or a large ligand, or was on Mo or a compound.", "A random 75 early fragments were searched again, about three times as hard and from another seed. In rev-vdW-DF2 that found a state over 0.1 eV lower (3% of a mean formation energy) in 6 of them, by at most 0.8 eV. The larger ones among them had had about 50 to 65 starts on PET-MAD, where later ones have 112."], "first_starts_that_became_something_else_on_PET-MAD": {"SiH2N(C(CH3)(NCH3))(CH3)* + H*": 35, "[CH3][N]1[SiH3]2[N]([CH3])[C]12[CH3]*": 10, "[CH3][N]1[SiH2]2[N]([CH3])[C]12[CH3]* + H*": 8, "cyclo[C(CH3)N(CH3)SiH3N(CH3)]*": 8, "others": 4}, "adsorption_energy_eV": {"reaction": "SiH3N(C(CH3)(NCH3))(CH3)(g) → SiH3N(C(CH3)(NCH3))(CH3)*", "rev-vdW-DF2": -2.82, "r²SCAN+rVV10": -3.22, "optB88-vdW": -2.73, "RPBE": -1.46, "range": "1.76 eV, 69% of their mean size (0.49 eV without RPBE)", "signs": "agree"}, "formation_energy_eV": {"reaction": "4 CH4(g) + 2 NH3(g) + SiH4(g) → SiH3N(C(CH3)(NCH3))(CH3)* + 7 H2(g)", "rev-vdW-DF2": 1.45, "r²SCAN+rVV10": 1.65, "optB88-vdW": 1.44, "RPBE": 3.81, "range": "2.37 eV, 114% of their mean size (0.21 eV without RPBE)", "signs": "agree"}, "desorption": {"about": "Whole, by detailed balance with an ideal gas, assuming that every collision sticks with no barrier, on 15 sites a nm². It may react sooner. The adsorbate's atoms vibrate harmonically on a rigid slab, with imaginary modes and those under 50 cm⁻¹ raised to that, which understates the entropy of what is loosely bound.", "°C": [200, 300, 400], "rev-vdW-DF2_zero_point_change_on_adsorbing_eV": 0.0, "free_energy_of_adsorption_at_10_Pa_eV": {"rev-vdW-DF2": [-1.3, -0.99, -0.67], "r²SCAN+rVV10": [-1.7, -1.39, -1.07], "optB88-vdW": [-1.21, -0.9, -0.58], "RPBE": [0.06, 0.38, 0.69]}, "log10_rate_constant_per_s": {"rev-vdW-DF2": [-10.0, -4.8, -1.2], "r²SCAN+rVV10": [-14.3, -8.3, -4.2], "optB88-vdW": [-9.0, -4.0, -0.6], "RPBE": [4.5, 7.2, 9.0], "range": [18.8, 15.5, 13.2], "range_without_RPBE": [5.3, 4.3, 3.6]}}, "in_rev-vdW-DF2": {"bonded": "N to 1 Ni; Si to 2 Ni; H to 1 Ni (×2)", "bonds_to_the_slab_Å": {"N5–Ni(s)": [1.94], "Si16–Ni(s)": [2.23, 2.29], "H18–Ni(s)": [1.55], "H19–Ni(s)": [1.58]}, "own_bonds_Å": {"C1–N5": 1.47, "N5–C6": 1.31, "C6–C7": 1.51, "C6–N11": 1.39, "N11–C12": 1.47, "N11–Si16": 1.79, "Si16–H17": 1.5, "Si16–H18": 1.79, "Si16–H19": 1.71}, "bader_charge_e": 0.0, "bader_charges_e": {"C1": 0.31, "N5": -1.1, "C6": 1.01, "C7": 0.01, "N11": -1.4, "C12": 0.31, "Si16": 2.16}, "work_function_eV": {"clean": 4.95, "with_it": 3.69}, "d_band_centre_of_the_bonded_atoms_when_clean_eV": -1.43, "largest_move_of_a_slab_atom_Å": 0.41, "wavenumbers_cm-1": "24 66 80 89 121 149 168 180 199 208 257 306 320 360 396 452 476 506 521 564 634 680 768 839 847 975 993 1018 1058 1069 1092 1100 1104 1145 1311 1347 1381 1409 1419 1428 1436 1441 1451 1453 1545 1588 1690 2088 2898 2914 2944 2969 2975 2998 3016 3048 3063", "poses_and_their_eV_above_it_on_the_structures_mesh": [["N to 1 Ni; Si to 2 Ni; H to 1 Ni (×2)", 0.0], ["N to 1 Ni; Si to 2 Ni; H to 1 Ni (×2)", 0.02], ["N to 1 Ni; Si to 2 Ni and 1 Si; H to 1 Ni (×2)", 0.16]], "structure_Å": "C1 0.00 0.00 2.64; H2 0.91 -0.23 3.22; H3 -0.10 -0.75 1.85; H4 -0.87 -0.08 3.31; N5 0.08 1.34 2.03; C6 0.30 2.34 2.83; C7 0.59 2.12 4.29; H8 1.56 1.60 4.44; H9 0.61 3.06 4.85; H10 -0.18 1.47 4.74; N11 0.28 3.65 2.38; C12 1.28 4.56 2.97; H13 2.19 4.00 3.24; H14 1.57 5.30 2.21; H15 0.91 5.10 3.86; Si16 -1.13 4.52 1.69; H17 -1.66 5.29 2.87; H18 -0.19 5.94 1.12; H19 -2.33 3.30 1.62; Ni(s) 0.11 1.32 0.09; Ni(s) -0.74 5.60 -0.29; Ni(s) -2.46 3.70 0.09"}, "doubts": ["Some of these results are doubtful; see the notes after them."], "notes_on_the_results": {"doubts": ["In DFT 1 of its 5 starts didn't stay whole, and the lowest of those became SiH2N(C(CH3)(NCH3))(CH3)* + H*, so this minimum may be a high and short-lived one, whose energy is no guide to how strongly the face binds it."]}, "run_times": ["a search for a fragment's poses with the learned potential PET-MAD (91 atoms): 1,879 s on 16 vCPUs (AMD EPYC).", "relaxations with a learned potential, and not DFT (91 atoms): 49 s on one shared H100.", "rev-vdW-DF2 relaxation of a slab, 6 runs (72 to 91 atoms): 23 to 344 s each on 16 vCPUs (AMD EPYC).", "rev-vdW-DF2 single point on a slab, with a search for lower electronic states, 3 runs (72 to 91 atoms): 17 to 293 s each on 16 vCPUs (AMD EPYC).", "r²SCAN+rVV10 single point on a slab, with a search for lower electronic states, 2 runs (72 to 91 atoms): 100 to 161 s each on 16 vCPUs (AMD EPYC).", "optB88-vdW single point on a slab, with a search for lower electronic states, 2 runs (72 to 91 atoms): 37 to 158 s each on 16 vCPUs (AMD EPYC, Intel Xeon).", "RPBE single point on a slab, with a search for lower electronic states, 2 runs (72 to 91 atoms): 30 to 73 s each on 16 vCPUs (AMD EPYC, Intel Xeon).", "rev-vdW-DF2 force constants of an adsorbate by finite differences in the DFT code, 4 runs (91 atoms): 374 to 1,375 s each on 16 vCPUs (AMD EPYC, Intel Xeon)."]}